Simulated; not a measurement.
{"formula": "Np2OF8", "space_group": "Immm", "property": "a calculation that gave no result", "of": {"calculation": "a calculation of field gradients", "settings": {"element": "O", "spin_orbit": false}}, "method": {"name": "a calculation of field gradients, for the crystal as relaxed in r²SCAN+rVV10", "program": "dft"}, "notes": ["The remaining notes are on the crystal's structure and ground state.", "A partly filled 5f shell has several states in r²SCAN, and a calculation can end in one that is up to 0.1 eV per atom above the lowest, with another gap and another ranking of the magnetic orders.", "The ground state's moments on neptunium are the spins alone, without the orbital moments that spin–orbit coupling brings. The real moments on neptunium, and their order, may be quite different, or they may vanish.", "r²SCAN puts the filled 5f levels of neptunium too high and the empty ones too low, so the real gap may be much wider than r²SCAN's, as it was by 1.5 to 2 eV in our tests of three dioxides.", "With spin–orbit coupling a gap in r²SCAN+rVV10 is usually too narrow, so it needn't be nearer the real one than the gap without.", "r²SCAN+rVV10 can choose the wrong magnetic order, or give one to a crystal that really has none."], "caution": "The crystal's structure or ground state is in some doubt; see the notes after the results.", "structure": {"cell": {"a": 4.432, "b": 7.643, "c": 11.267}, "sites": [["Np", "4i", 0, 0, 0.1805], ["O", "2a", 0, 0, 0], ["F", "4i", 0, 0, 0.3566], ["F", "4j", 0.5, 0, 0.1482], ["F", "8l", 0, 0.2664, 0.175]], "relaxed_in": "r²SCAN+rVV10", "starting_structure": "a calculated one from the Alexandria database"}, "ground_state": {"method": "r²SCAN+rVV10", "program": "dft", "energy_above_hull_meV_per_atom": 127, "magnetic_order": "antiferromagnetic"}, "notes_on_the_results": {"notes": ["The electrons settled in another state when they were calculated again.", "The remaining notes are on the crystal's structure and ground state.", "In its magnetic order, a distortion strains the crystal by up to 0.4% and shifts atoms by up to 0.07 Å, which is averaged out in the structure that is given."]}, "run_times": {"this_calculation": ["r²SCAN+rVV10 single point with electric field gradients, 3 runs (22 atoms, 160 k-points, spin-polarised): 67 to 95 s each on 16 vCPUs (Intel Xeon), summing to 3.9 min."]}}